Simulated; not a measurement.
{"formula": "Sc2Co2Ge", "space_group": "Immm", "property": "magnetic ordering temperature, exchange couplings and magnons", "method": {"name": "r²SCAN linear response, with a classical Monte Carlo", "program": "The DFT code and UppASD 6.0.2"}, "notes": ["The spins are turned slightly, with all the electrons free to relax, and the energy is mapped on E = −Σ J e·e over pairs of unit vectors, so a positive J favours parallel spins.", "The Curie–Weiss temperature is much rougher than an ordering temperature, and can have the wrong sign where couplings compete.", "A coupling's neighbours are the number of such pairs that an atom of its first site has, on average.", "The remaining notes are on the crystal's structure and ground state.", "r²SCAN puts the magnetic metals Cr, Fe and Co too low in energy beside many of their compounds, so one that has been made can seem unstable, most of all where that element is among its competing phases.", "r²SCAN can give a metal moments that are too large, or that the real one lacks, and can choose the wrong order."], "caution": "Some of these results are doubtful; see the notes after them.", "values": {"curie_temperature_K": 386, "mean_field_temperature_K": 746, "curie_weiss_temperature_K": 746, "model_keeps_the_order": true, "magnon_bandwidth_meV": 824, "mean_spins_by_hirshfeld_partitioning_μB": {"Co": 0.96}, "chief_couplings": [{"pair": "Co–Co", "distance_Å": 2.22, "neighbours": 1, "J_meV": 126.2}, {"pair": "Co–Co", "distance_Å": 2.82, "neighbours": 1, "J_meV": 12.1}, {"pair": "Co–Co", "distance_Å": 3.97, "neighbours": 2, "J_meV": -8.6}, {"pair": "Co–Co", "distance_Å": 4.87, "neighbours": 2, "J_meV": 4.3}, {"pair": "Co–Co", "distance_Å": 5.04, "neighbours": 2, "J_meV": -5.2}, {"pair": "Co–Co", "distance_Å": 5.07, "neighbours": 8, "J_meV": 4.5}]}, "structure": {"cell": {"a": 3.972, "b": 5.045, "c": 7.857}, "sites": [["Sc", "4i", 0, 0, 0.2961], ["Co", "4g", 0, 0.2799, 0], ["Ge", "2b", 0, 0.5, 0.5]], "relaxed_in": "r²SCAN", "starting_structure": "a calculated one from the Alexandria database"}, "ground_state": {"method": "r²SCAN", "program": "dft", "energy_above_hull_meV_per_atom": 100, "magnetic_order": "ferromagnetic"}, "notes_on_the_results": {"notes": ["In this calculation it is a metal. The moment on Sc (0.46 μB) counts as induced, and not as a spin. Induced moments are by Hirshfeld's partitioning. The spins of Co are given the atoms' own moments, by Hirshfeld's partitioning, since the DFT code's figure for the moment that turns with each is much smaller, or of the other sign. The magnons depend on that choice, and are rough.", "All of one atom's couplings add up to: Co +193 meV. The model fades them out between 12 and 24 Å, and each sum is of the faded ones, though the chief couplings are given whole.", "In the model this order is stable against every small turn, so no spiral, canting or other order lies lower.", "Moments this small change their size as they turn, which the model leaves out, so the temperatures may be wrong by a factor of two or more.", "The magnons are from linear spin-wave theory without anisotropy, and the stiffness D of ħω = Dq² is 1720 meV Å², the geometric mean of three principal values that run from 1200 to 2900. That is an exchange stiffness A of 8.7 pJ/m. The stiffness is for the crystal's own net moment, which is 0.52 times the sum of the model's spins. But the long waves depend too much on distant couplings for that to be given as a value. The higher magnons would be broadened by the electrons' spin flips. The model holds these small moments at a fixed size, so its magnons may be far off.", "The response is on a k-mesh of 2,025 points, with a smearing of 0.1 eV.", "A metal's distant couplings converge slowly. In our test on 142 metals of up to 16 atoms, by the force theorem, a k-mesh 1.5 times as fine, with the couplings faded out by 36 Å, changed the mean-field temperature by a median 1%. It changed those stiffnesses and magnon speeds that we would give as values by a median 3%, and one in ten by over 14%, and it reversed the order's stability against small turns in 9 of the metals."]}, "run_times": {"this_property": ["r²SCAN single point (5 atoms, 240 k-points, spin-polarised, light settings): 4 s on 4 vCPUs (AMD EPYC).", "r²SCAN single point with exchange couplings (5 atoms, 2,025 k-points, spin-polarised): 11 min on 8 vCPUs (Intel Xeon).", "UppASD, classical Heisenberg Monte Carlo temperature scan with the model's ground state and spin waves (2 spins and 1,470 couplings per cell, supercells of some thousands of spins): 5.7 min on 4 vCPUs (AMD EPYC).", "Together these used 1.8 vCPU-hours."]}}